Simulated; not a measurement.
{"formula": "CsVF4", "space_group": "P2/c", "property": "lattice thermal conductivity", "of": {"temperature_K": 300}, "method": {"name": "the phonons' Boltzmann equation with three-phonon, four-phonon and isotope scattering but none by spins, and wave-like tunnelling between branches, on forces from r²SCAN+U", "program": "The DFT code, phono3py 4.13 and FourPhonon 1.3, with our own scripts for the force constants", "known_error": "In our test of r²SCAN near 300 K on 7 crystals with such strongly damped phonons, it was typically a factor of 1.4 from the measured value, and mostly too low. None of those was a metal or a magnet, or held hydrogen."}, "notes": ["The crystal is taken as perfectly ordered, and any mixing of its elements on one kind of site, as in a solid solution, would usually lower the conductivity, and greatly if their masses differ widely.", "The conductivity is a mean over directions, for the perfect lattice as it is at 0 K, whether or not that survives to this temperature.", "The force constants were fitted to the forces in 36 randomly displaced supercells, with Born charges found by perturbation theory with PBEsol+U, on the crystal as relaxed in that, with a U of 2.4 eV on V.", "The forces are those of the antiferromagnetic state that was calculated, at 0 K. Heat that the spins carry is left out, and so is their scattering of phonons. That scattering would lower the lattice's part, above all where the spins are disordered. In our test at 300 K, MnF₂, MnO and MnTe, and NiO and Fe₂O₃ with a U, came out at 0.7 to 1.4 times their measured conductivities, but Cr₂O₃ at 3.4 times.", "The strongest bonds set the cubic forces' share, which says little of a loosely held atom.", "The carriers' medians are weighted by the heat that each mode carries, and that of the free path needn't be the product of the other two. These medians follow whichever modes still carry the heat, so more scattering can raise them.", "The carriers' speed along a direction is only its part that way, and the figures that name no direction are of the mean.", "Branches are counted from the lowest at each wavevector.", "The phonons' mesh has 245 wavevectors, and a listed mode's share of the heat is that of all its equivalent wavevectors together. The modes nearest Γ also stand for the longer waves that the mesh misses, so their shares, and those of the lowest frequencies, depend on the mesh. The four-phonon rates are sampled at random, so the lifetime and share of a mode that is scattered mostly that way can be far off.", "Tunnelling between branches is in the conductivity, and is left out of the shares of the heat and of the medians.", "An element's sites are numbered in the order in which the structure lists them.", "The heat capacity and the diffusivity too are the vibrations' alone.", "Wavevectors q are in the reciprocal axes of the conventional cell.", "The remaining notes are on the crystal's structure and ground state.", "In our tests on five chlorides and bromides, the gap in r²SCAN with a U was up to 1.5 eV too narrow. We have tested no fluoride, whose gap may be several eV too narrow.", "r²SCAN+U can choose the wrong magnetic order, or give one to a crystal that really has none.", "With a U, an order of the d orbitals can distort a crystal far more than it really does."], "caution": "Some of these results are doubtful; see the notes after them.", "structure": {"cell": {"a": 7.757, "b": 6.568, "c": 10.971, "beta": 134.73}, "sites": [["Cs", "2e", 0, 0.4513, 0.25], ["Cs", "2f", 0.5, 0.5194, 0.25], ["V", "2a", 0, 0, 0], ["V", "2d", 0.5, 0, 0], ["F", "4g", 0.014, 0.2845, 0.9848], ["F", "4g", 0.2066, 0.0284, 0.2451], ["F", "4g", 0.2952, 0.0439, 0.5402], ["F", "4g", 0.4552, 0.2841, 0.987]], "relaxed_in": "r²SCAN+U (U = 1 eV on V)", "starting_structure": "a calculated one from the Materials Project"}, "values": {"conductivity_W_per_m_K": 1.4, "conductivity_by_axis_W_per_m_K": {"a": 1.7, "b": 0.71, "c": 1.9}, "principal_conductivities_W_per_m_K": [0.71, 1.7, 1.9], "isotopically_pure_conductivity_W_per_m_K": 1.4, "conductivity_in_100_nm_grains_W_per_m_K": 1.4, "conductivity_by_axis_within_one_100_nm_grain_W_per_m_K": {"a": 1.7, "b": 0.66, "c": 1.8}, "frequency_below_which_heat_is_carried_in_100_nm_grains_cm-1": {"50%": 131, "90%": 389}, "percent_of_heat_by_the_lowest_three_branches_in_100_nm_grains": 19, "lattice_thermal_diffusivity_mm2_per_s": 0.67, "isochoric_heat_capacity_MJ_per_m3_K": 2.15, "heat_carriers": {"median_free_path_nm": 1.8, "median_speed_km_per_s": 2.0, "median_lifetime_ps": 0.79, "percent_of_heat_capacity_that_carries_half_the_heat": 9.5}, "heat_carriers_along_the_best_direction": {"median_speed_km_per_s": 1.6, "median_lifetime_ps": 0.78, "percent_of_heat_capacity_that_carries_half_the_heat": 4.1}, "heat_carriers_along_the_worst_direction": {"median_speed_km_per_s": 1.4, "median_lifetime_ps": 2.3, "percent_of_heat_capacity_that_carries_half_the_heat": 1.1}, "frequency_below_which_heat_is_carried_cm-1": {"50%": 119, "90%": 386}, "percent_of_heat_by_frequency_cm-1": {"0 to 100": 46, "100 to 200": 13, "200 to 300": 18, "300 to 400": 15, "400 to 500": 3, "500 to 600": 4, "over 600": 2}, "percent_of_heat_by_branch": {"1": 9, "2": 9, "3": 4, "4": 4, "5": 2, "6": 2, "7 to 72": 70}, "modes_that_carry_the_most_heat": [{"branch": 2, "at": "q = (1/7, 0, −1/5)", "equivalent_wavevectors": 2, "frequency_cm-1": 18, "speed_km_per_s": 3.3, "lifetime_ps": 17, "percent_of_heat": 2.4}, {"branch": 2, "at": "q = (0, 0, 1/5)", "equivalent_wavevectors": 2, "frequency_cm-1": 19, "speed_km_per_s": 2.1, "lifetime_ps": 19, "percent_of_heat": 1.3}, {"branch": 2, "at": "q = (0, 1/7, 1/5)", "equivalent_wavevectors": 4, "frequency_cm-1": 28, "speed_km_per_s": 2.2, "lifetime_ps": 9.5, "percent_of_heat": 1.2}, {"branch": 1, "at": "q = (1/7, 0, −1/5)", "equivalent_wavevectors": 2, "frequency_cm-1": 14, "speed_km_per_s": 2.1, "lifetime_ps": 18, "percent_of_heat": 1.1}, {"branch": 1, "at": "q = (0, 1/7, 0)", "equivalent_wavevectors": 2, "frequency_cm-1": 15, "speed_km_per_s": 2.0, "lifetime_ps": 16, "percent_of_heat": 1.0}, {"branch": 2, "at": "q = (0, 1/7, 0)", "equivalent_wavevectors": 2, "frequency_cm-1": 16, "speed_km_per_s": 2.1, "lifetime_ps": 14, "percent_of_heat": 0.9}, {"branch": 4, "at": "q = (1/7, 1/7, −1/5)", "equivalent_wavevectors": 4, "frequency_cm-1": 38, "speed_km_per_s": 3.1, "lifetime_ps": 3.7, "percent_of_heat": 0.9}, {"branch": 1, "at": "q = (0, 1/7, 1/5)", "equivalent_wavevectors": 4, "frequency_cm-1": 24, "speed_km_per_s": 2.0, "lifetime_ps": 8.7, "percent_of_heat": 0.9}], "heat_capacity_weighted_anharmonic_linewidth_percent_of_frequency": 4.8, "cubic_forces_at_classical_thermal_displacements_percent_of_harmonic": 22, "four_phonon_percent_of_heat_carrying_phonons_scattering": 18, "tunnelling_percent_of_conductivity": 27}, "ground_state": {"method": "r²SCAN+U", "program": "dft", "energy_above_hull_meV_per_atom": 0, "magnetic_order": "antiferromagnetic", "kind_of_order_is_decided_in_this_method": false}, "notes_on_the_results": {"notes": ["The direction of the lowest principal value lies along b.", "The conductivity would be 21% higher without four-phonon scattering, and 2% lower in the relaxation-time approximation.", "Our own correction for the longest sound waves, which phono3py's mesh samples poorly, gives 5% of the conductivity.", "The grains' walls are taken to scatter every phonon. The conductivity in grains includes 0.39 W/(m K) of tunnelling, which was calculated again with the walls' scattering added to the modes' widths. The values by axis within one grain include tunnelling.", "Tunnelling isn't calculated again for the mean values without four-phonon scattering and with one isotope of each element, but is held at 0.39 W/(m K).", "By the fitted force constants, the lowest optical mode at Γ is 29 cm⁻¹, moving the atoms mostly along b, with 70% of its kinetic energy on Cs (64% on Cs2) and 30% on F (13% on F2); and the lowest mode of the waves that double the cell, at q = (1/2, 0, 1/2), is 35 cm⁻¹, moving the atoms mostly along b, with 79% of its kinetic energy on Cs (69% on Cs2 and 10% on Cs1) and 21% on F. Under 40 cm⁻¹ the fit can be off by tens of cm⁻¹, and can hide a weak instability. A mode can be low because its atoms are heavy, so these shares needn't show which atom is held most loosely.", "At 300 K its phonons are strongly damped. Heat then also shifts their frequencies, which is left out, and can change the value by a third or more.", "A separate calculation of its harmonic spectrum, by frozen waves, found no imaginary mode at its own wavevectors.", "The remaining notes are on the crystal's structure and ground state.", "The crystal's structure is within 0.1 Å of space group Pmmn.", "The crystal's relaxation began in space group Pmmn with 24 atoms in the primitive cell, and didn't keep that symmetry.", "The magnetic order is undecided, since the lowest states are too close to rank with confidence."]}, "run_times": {"this_property": ["Drawing of randomly displaced supercells: 3 s on 4 vCPUs (AMD EPYC).", "r²SCAN+U single point, 38 runs (spin-polarised): from 2.4 min (144 atoms, 4 k-points) to 25 min (192 atoms, 4 k-points) on 16 vCPUs (AMD EPYC), summing to 5.7 h.", "r²SCAN+U single point, 2 runs (240 atoms, 2×2×2 k-mesh, spin-polarised): 14 to 26 min each on 32 vCPUs (AMD EPYC).", "PBEsol+U single point, 2 runs (48 atoms, 16 k-points, spin-polarised): 14 to 19 s each on 16 vCPUs (AMD EPYC).", "PBEsol+U search for the lowest filling of the orbitals (48 atoms, 4 k-points, spin-polarised, light settings): 3.7 min on 4 vCPUs (AMD EPYC).", "PBEsol+U relaxation, 2 runs (48 atoms, spin-polarised): 48 s (16 k-points, 9 steps) and 58 s (60 k-points, 2 steps) on 16 vCPUs (AMD EPYC).", "PBEsol+U single point with band energies, 2 runs (48 atoms, 60 k-points, spin-polarised): 57 s (bands at 29 k-points) and 60 s (bands at 20 k-points) on 16 vCPUs (AMD EPYC).", "PBEsol+U DFPT permittivity and Born charges with their ground state (48 atoms, 18 k-points, further k-points of its own for the field's response, spin-polarised): 9.7 min on 16 vCPUs (AMD EPYC).", "phono3py and FourPhonon, phonon Boltzmann transport with three-phonon scattering and randomly sampled four-phonon processes, after a fit of force constants to given forces (24 atoms, 245 three-phonon q-points): 13 min on 16 vCPUs (AMD EPYC).", "Together these used 119 vCPU-hours."]}}